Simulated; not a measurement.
{"step": "Al(CH3CH(CH2)CH3)2(acac)* → Al(CH3CH(CH2)CH3)(acac)* + CH3CH(CH2)CH3*", "abbreviations": {"CH3CH(CH2)CH3": "isobutyl, C4H9", "acac": "acetylacetonate, C5H7O2"}, "face": "η₂-CuAl(001)", "about": "Part of a network of reactions for the thermal atomic layer deposition of CuAl on itself. The slab was cut from the crystal at rev-vdW-DF2's lattice (a = 12.064, b = 4.085, c = 6.914 Å), and is 11.3 Å thick, with its lowest 70% of atoms held and Al and Cu outermost. That cell is monoclinic, with β = 124.9°. In rev-vdW-DF2 it had the lowest surface energy of 43 endings of 6 low-index faces that aren't polar, each in its smallest cell, at chemical potentials midway between those of the film's equilibria with its two neighbouring solids. In rev-vdW-DF2's tests of this slab with Cl, CO and an adatom, a finer k-mesh than the energies' moved an energy of adsorption by up to 0.02 eV (1.6%), a wider cell (where the site was the same) by 0.01 eV (1.1%), and more held layers by 0.05 eV (3.6%), where the percentages are of those energies' mean size. The film is taken to be this form of the crystal, though it may grow in another, or be amorphous.", "method": "Plane-wave PAW DFT in our DFT code. rev-vdW-DF2 made the structures and vibrations, from starts that learned potentials proposed, and r²SCAN+rVV10, optB88-vdW and RPBE are single points on those structures. optB88-vdW is close kin to rev-vdW-DF2, so their agreement shows little, and RPBE has no dispersion, so it binds large fragments too weakly. A star marks what is adsorbed. Each fragment is alone in its cell on a clean face, where a film that grows is crowded and rough. Energies are electronic, with no zero-point energy unless they say so. The slab is Al72Cu66, with its lowest 96 atoms held, in a cell of 1.48 nm² by 32.5 Å, with a dipole correction. Its k-mesh is 2×2 shifted for structures and 3×3 shifted for energies, which are extrapolated from a Gaussian smearing of 0.2 eV. Each energy had a search for lower electronic states. rev-vdW-DF2's also tested for a magnet, and the other methods have spin only where it found one. Wavenumbers are with the slab held still, so by the reduced mass the stretch of a bond to one of its atoms is too low, by up to about half where that atom is much the lighter. Reactants and products are each at their lowest found, and apart, from runs that aren't among those timed here. Free molecules and solids were relaxed in rev-vdW-DF2 too, in cells and meshes of their own, and each method has one cutoff for them and the slab. Atoms count as bonded within 1.22 times the sum of their covalent radii plus 0.1 Å, and hollows of different stacking aren't told apart.", "search": "The learned potential PET-MAD began 18 scans and 40 guesses with the bonds half made, and refined the lowest, which it also tried at 24 other places. Another learned potential climbed from 32 copies of the lowest tops. DFT tried 3 of the lowest paths, and a lower one may exist. Moves between sites and conformers are taken to be faster than the step. One calculator jumped between all these structures, which is the likely cause of any warning on its trajectory's energy.", "known_errors": ["Against 15 barriers of small molecules on Ru, Rh, Ir and NiAl, derived from measurements (three are those of functionals that match molecular beams, one of them RPBE), the mean absolute error was 0.41 eV (46% of the mean size) in rev-vdW-DF2, 0.50 (55%) in r²SCAN+rVV10, 0.35 (39%) in optB88-vdW and 0.16 (18%) in RPBE. On average rev-vdW-DF2 put the 7 from the gas 0.56 eV (77%) too low, the 5 splittings on the surface 0.29 eV (31%) too low and the 3 recombinations 0.28 eV (22%) too high. In rev-vdW-DF2, 29 differences between them of over 0.2 eV (0.87 on average) were 58% off, and 86% had the right sign. So rev-vdW-DF2 missed our pass mark (0.2 eV and 25%, with differences under 50% off and 85% right in sign). RPBE met it. Trends between faces are barely tested. No measured case had a halogen, a precursor or a large ligand, or was on Mo or a silicide.", "In all 26 whole reactions that were checked against tabulated enthalpies (of metal halides, carbonyls and RuO₄), all four methods put the way from the gaseous precursor to the film too far uphill, by a mean 1.6 to 1.9 eV a molecule (47% to 57% of the mean size). Their spread doesn't show this error, and how it's shared among the steps is unknown.", "A random 162 steps were searched again on PET-MAD alone, about three times as hard and from another seed. In rev-vdW-DF2 its top was over 0.1 eV lower (about 14% of a typical barrier) in 24, and that much higher in 11. Only 10 of the lower ones were converged saddles that lead to the products, and those were at most 0.5 eV lower.", "As a test of the program alone, VASP made r²SCAN+rVV10 single points on the same structures for 1099 steps of smaller fragments without spin. Its barriers differed from our DFT code's by a mean 0.004 eV (0.6% of their mean size), and by at most 0.03."], "outcome": "The top is a saddle that was converged on DFT's forces, with a negative curvature along its mode. DFT relaxations from its two sides gave the structures before and after it. Those could stop at 0.05 eV/Å, so either may be a shelf and no true minimum.", "top_above_the_reactants_eV": {"rev-vdW-DF2": 0.43, "r²SCAN+rVV10": 0.41, "optB88-vdW": 0.47, "RPBE": 0.55, "range": "0.14 eV, 30% of their mean size (0.06 eV without RPBE)"}, "top_above_the_free_molecule_eV": {"rev-vdW-DF2": -2.0, "r²SCAN+rVV10": -2.18, "optB88-vdW": -2.27, "RPBE": 0.39, "range": "2.66 eV, 156% of their mean size (0.27 eV without RPBE)", "signs": "differ, but only by RPBE's"}, "reaction_energy_eV": {"rev-vdW-DF2": -0.65, "r²SCAN+rVV10": -0.63, "optB88-vdW": -0.62, "RPBE": -0.71, "range": "0.09 eV, 14% of their mean size (0.03 eV without RPBE)", "signs": "agree"}, "rates": {"about": "By transition-state theory, at kT/h over the highest in free energy of the top and the two sides, with no tunnelling, diffusion or count of equivalent paths. Where two fragments meet, a constant is per site, and is to be multiplied by both coverages. The adsorbate's atoms vibrate harmonically on a rigid slab, with imaginary modes and those under 50 cm⁻¹ raised to that, which understates the entropy of what is loosely bound.", "°C": [200, 300, 400], "forward": {"rev-vdW-DF2_zero_point_change_to_the_top_eV": -0.03, "rev-vdW-DF2_prefactor_over_the_top_at_300_°C_per_s": "3.5e+12", "log10_rate_constant_per_s": {"rev-vdW-DF2": [8.2, 9.0, 9.5], "r²SCAN+rVV10": [8.5, 9.2, 9.8], "optB88-vdW": [7.8, 8.7, 9.3], "RPBE": [7.0, 8.0, 8.7], "range": [1.5, 1.2, 1.1], "range_without_RPBE": [0.7, 0.5, 0.5]}}, "backward": {"rev-vdW-DF2_zero_point_change_to_the_top_eV": 0.01, "rev-vdW-DF2_prefactor_over_the_top_at_300_°C_per_s": "2.1e+12", "log10_rate_constant_per_s": {"rev-vdW-DF2": [0.7, 2.8, 4.2], "r²SCAN+rVV10": [1.2, 3.2, 4.6], "optB88-vdW": [0.6, 2.7, 4.1], "RPBE": [-1.1, 1.2, 2.9], "range": [2.3, 2.0, 1.7], "range_without_RPBE": [0.6, 0.5, 0.5]}}, "from_the_gas": {"about": "Of an ideal gas that is trapped at every collision, and then either leaves or takes this step, on 15 sites a nm².", "collisions_per_site_and_s_at_10_Pa": [5200.0, 4700.0, 4400.0], "log10_chance_per_collision": {"rev-vdW-DF2": [0.0, 0.0, 0.0], "r²SCAN+rVV10": [0.0, 0.0, 0.0], "optB88-vdW": [0.0, 0.0, 0.0], "RPBE": [-12.4, -11.7, -11.1], "range": [12.4, 11.7, 11.1], "range_without_RPBE": [0.0, 0.0, 0.0]}}}, "in_rev-vdW-DF2": {"apart": {"Al(CH3CH(CH2)CH3)2(acac)*": "O to 1 Al (×2); C to 1 Al", "Al(CH3CH(CH2)CH3)(acac)*": "Al to 2 Al and 1 Cu; O to 1 Al (×2); C to 1 Al", "CH3CH(CH2)CH3*": "C to 1 Al"}, "along_the_path": {"before": {"eV_against_the_top_on_the_structures_mesh": -0.43, "parting_Al1–C15_Å": 2.0, "bonded": "O to 1 Al (×2); C to 1 Al"}, "top": {"eV_against_the_top_on_the_structures_mesh": 0.0, "parting_Al1–C15_Å": 2.3, "bonded": "C to 1 Al (×2); O to 1 Al (×2)"}, "after": {"eV_against_the_top_on_the_structures_mesh": -0.43, "parting_Al1–C15_Å": 2.98, "bonded": "Al to 1 Al and 1 Cu; C to 1 Al (×2); O to 1 Al (×2)"}}, "at_the_top": {"bonds_to_the_slab_Å": {"C15–Al(s)": [2.13], "O33–Al(s)": [1.98], "C36–Al(s)": [2.15], "O41–Al(s)": [1.89]}, "own_bonds_Å": {"Al1–C2": 1.96, "C2–C5": 1.54, "C5–C7": 1.53, "C5–C11": 1.53, "Al1–C15": 2.3, "C15–C18": 1.53, "C18–C20": 1.53, "C18–C24": 1.53, "C28–C32": 1.49, "Al1–O33": 1.83, "C32–O33": 1.43, "C32–C34": 1.35, "C34–C36": 1.48, "C36–C37": 1.52, "Al1–O41": 1.84, "C36–O41": 1.51}, "bader_charge_e": -1.76, "bader_charges_e": {"Al1": 2.35, "C2": -0.68, "C5": 0.09, "C7": 0.03, "C11": 0.02, "C15": -0.81, "C18": 0.09, "C20": 0.01, "C24": 0.01, "C28": 0.04, "C32": 0.34, "O33": -1.44, "C34": -0.07, "C36": -0.12, "C37": 0.03, "O41": -1.43}, "work_function_eV": {"clean": 4.1, "with_it": 3.45}, "largest_move_of_a_slab_atom_Å": 0.36, "wavenumbers_cm-1": "116i 34 45 49 59 79 85 96 107 118 127 135 149 168 171 178 193 212 239 244 245 254 256 266 270 272 319 336 360 367 376 379 390 399 418 456 467 546 563 605 616 660 673 688 725 801 803 824 831 868 897 902 911 925 931 939 942 948 989 994 1005 1013 1049 1053 1088 1132 1143 1147 1162 1165 1168 1187 1270 1295 1303 1308 1313 1317 1344 1346 1350 1360 1367 1370 1392 1403 1413 1424 1426 1427 1430 1436 1440 1443 1449 1450 1453 1613 2810 2896 2900 2904 2906 2908 2911 2913 2915 2927 2941 2953 2962 2970 2972 2975 2986 2988 2994 2995 2997 2998 3008 3026 3055", "structure_Å": "Al1 0.00 0.00 2.77; C2 -0.26 -0.31 4.69; H3 0.43 -1.12 4.98; H4 0.07 0.58 5.26; C5 -1.69 -0.70 5.12; H6 -2.37 0.13 4.84; C7 -1.78 -0.87 6.64; H8 -2.80 -1.12 6.96; H9 -1.11 -1.68 6.97; H10 -1.48 0.05 7.16; C11 -2.17 -1.96 4.40; H12 -3.19 -2.23 4.72; H13 -1.51 -2.82 4.63; H14 -2.19 -1.84 3.31; C15 -1.41 1.72 2.19; H16 -0.37 1.86 1.84; H17 -1.90 0.74 2.06; C18 -1.80 2.56 3.41; H19 -1.40 2.10 4.34; C20 -3.32 2.63 3.56; H21 -3.60 3.17 4.48; H22 -3.77 3.16 2.71; H23 -3.78 1.63 3.60; C24 -1.19 3.96 3.31; H25 -1.43 4.56 4.20; H26 -0.09 3.92 3.21; H27 -1.59 4.49 2.42; C28 3.58 0.96 3.34; H29 3.97 1.73 2.65; H30 4.43 0.37 3.71; H31 3.11 1.49 4.18; C32 2.58 0.09 2.65; O33 1.49 0.82 2.09; C34 2.55 -1.26 2.68; H35 3.38 -1.75 3.19; C36 1.59 -2.20 2.05; C37 1.33 -3.44 2.89; H38 2.27 -4.00 3.06; H39 0.63 -4.11 2.36; H40 0.88 -3.20 3.87; O41 0.26 -1.54 1.79; Al(s) -1.99 2.14 0.19; Al(s) 1.65 1.17 0.16; Al(s) 2.66 -2.64 0.24; Al(s) -0.56 -1.74 0.11"}}, "notes": ["Whatever has over nine atoms other than H is in a wider cell than the rest. Each energy is taken against its own cell's clean slab.", "No barrier was sought between the gas and its adsorbed state."], "run_times": ["a search for a fragment's poses with the learned potential PET-MAD (179 atoms): 2,216 s on 16 vCPUs (AMD EPYC).", "a search for a step's saddles with the learned potential PET-MAD (179 atoms): 3,850 s on 16 vCPUs (Intel Xeon).", "rev-vdW-DF2 search for a saddle and its ends in our DFT code, with the learned potential PET-MAD choosing the steps, 2 runs (179 atoms): 460 to 5,636 s each on 16 vCPUs (AMD EPYC, Intel Xeon).", "rev-vdW-DF2 relaxation of a slab in our DFT code (138 atoms): 83 s on 16 vCPUs (AMD EPYC).", "rev-vdW-DF2 single point on a slab in our DFT code, with a search for lower electronic states, 3 runs (138 to 179 atoms): 90 to 1,050 s each on 16 vCPUs (AMD EPYC).", "r²SCAN+rVV10 single point on a slab in our DFT code, with a search for lower electronic states, 2 runs (138 to 179 atoms): 339 to 412 s each on 16 vCPUs (AMD EPYC).", "optB88-vdW single point on a slab in our DFT code, with a search for lower electronic states, 2 runs (138 to 179 atoms): 115 to 152 s each on 16 vCPUs (AMD EPYC).", "RPBE single point on a slab in our DFT code, with a search for lower electronic states, 2 runs (138 to 179 atoms): 117 to 145 s each on 16 vCPUs (AMD EPYC, Intel Xeon).", "searches for saddles and their ends with a learned potential, and not DFT (179 atoms): 43 s on one shared H100.", "rev-vdW-DF2 force constants of an adsorbate by finite differences in our DFT code, 7 runs (179 atoms): 1,360 to 3,100 s each on 16 vCPUs (AMD EPYC, Intel Xeon)."]}